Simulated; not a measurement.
{"material": "amorphous Ge₂₃P₇Se₃₉S₃₁", "nominal_atomic_percent": {"Ge": 23.0, "P": 7.0, "S": 31.0, "Se": 39.0}, "how_its_cells_were_made": "A learned potential (a NEP) cooled 6 melts of about 100 atoms (starting temperature 1200 K) at 0.7 K/ps, under 0.3 GPa, and another, PET-MAD, annealed them. VASP, in r²SCAN+rVV10 without spin, then relaxed each glass's atoms and volume at 0 K. The melts were cooled under a load, which was chosen to bring six trial glasses near their measured densities. So fast a quench leaves more disorder than a real glass has, and the composition may really crystallise or unmix.", "cells": 6, "density": {"method": "The volume that VASP's r²SCAN+rVV10 gave after the learned potential's quench.", "known_error": "It was about 4% under the measured density in 32 chalcogenide glasses and films.", "g_per_cm3": 3.41}, "thermal_conductivity": {"method": "Calculated by the harmonic theory of Allen and Feldman, in r²SCAN+rVV10 without spin, by our plane-wave PAW DFT code. That relaxed each cell's atoms again at its volume, to 0.003 eV/Å, and found its force constants by perturbation theory, at 300 eV and Γ. They were interpolated to 4×4×4 wavevectors, with the long-ranged forces of the Born charges. A mode's diffusivity sums its couplings to the others by the heat flux, and we gave that sum's delta function a Gaussian's standard deviation of 0.5 to 0.53 meV, which is four spacings of the lower half of the modes. The modes have Bose–Einstein statistics, and the structure is frozen at every temperature. Anharmonicity, the long free paths of sound waves, any electrons' heat and a film's interfaces are left out.", "known_error": "It usually reads low, and it failed its check on changes. For about 35 chalcogenide glasses and films at room temperature, it gave a median of about 0.75 of the measured value, and 0.6 to 1.15 for eight in ten. Most bulk selenides read about 0.7, as did Ge₂Sb₂Te₅, the best-measured film, while one laboratory's films and two Te-rich glasses mostly read high. It followed the changes among bulk Ge–Ga–Se glasses, but among like tellurides it did worse than assuming none. Other temperatures are unchecked, and many such glasses soften or crystallise below 600 K.", "numerical_tests": "In tests on about ten chalcogenide cells, another k-point moved the value at 300 K by up to 4%, and the recommended 500 eV by about 1% at most. Leaving out the Born charges' forces lowered it by 2 to 6%. VASP's force constants, with our own sum, gave 7% more in one cell. Twice the atoms moved GeSe₂'s by −1 ± 3%.", "cautions": ["Some of these results are doubtful; see the notes after them."], "at_300_k_w_per_m_k": 0.144, "its_standard_error_over_the_cells": 0.006, "by_cell_at_300_k_w_per_m_k": {"1": 0.132, "2": 0.142, "3": 0.146, "4": 0.152, "5": 0.126, "6": 0.164}, "thermal_diffusivity_at_300_k_mm2_per_s": 0.111, "by_temperature_w_per_m_k": {"100 K": 0.125, "150 K": 0.135, "200 K": 0.14, "250 K": 0.142, "300 K": 0.144, "400 K": 0.146, "500 K": 0.146, "600 K": 0.147}, "notes_on_the_results": {"cautions": ["In cells 1, 3 and 6, some interpolated modes away from Γ are imaginary, and are left out."]}}, "minimum_thermal_conductivity": {"method": "Cahill and Pohl's formula, for comparison, with the speeds of sound from Voigt's averages of VASP's r²SCAN+rVV10 elastic constants. For those a learned potential proposed how the ions follow a strain.", "known_error": "It reads high. For about 35 chalcogenides, the value at 300 K was a median 1.3 times the measured one, and 1.1 to 2.1 for eight in ten. Such cells' Young's moduli average about 14% under the measured ones, so the speeds are probably a little low.", "longitudinal_and_transverse_speeds_km_per_s": [2.29, 1.24], "at_300_k_w_per_m_k": 0.28, "at_high_temperature_w_per_m_k": 0.28}, "thermodynamics": {"method": "Our harmonic sums over the same r²SCAN+rVV10 modes of our DFT code, at constant volume.", "known_error": "They weren't checked against measurements. They leave out anharmonicity, expansion, the glass transition and the configurational entropy.", "heat_capacity_j_per_g_k": {"100 K": 0.242, "150 K": 0.305, "200 K": 0.343, "250 K": 0.365, "300 K": 0.379, "400 K": 0.395, "500 K": 0.403, "600 K": 0.408}, "vibrational_entropy_at_300_k_j_per_k_and_mole_of_atoms": 35.2, "zero_point_energy_mev_per_atom": 36.4}, "vibrations": {"method": "Our sums over the same harmonic r²SCAN+rVV10 modes and Allen–Feldman diffusivities of our DFT code, with the cells pooled. A participation ratio is 1 where all atoms share a mode's energy equally.", "known_error": "They weren't checked against measurements. In four cells of various glasses, VASP's wavenumbers agreed within about 5 cm⁻¹ (root mean square). So small a cell describes the lowest band poorly, and overstates a localised mode's participation ratio.", "columns": ["per cent of the modes", "their mean diffusivity in mm²/s", "per cent of the conductivity at 300 K", "their mean participation ratio at Γ", "per cent of the infrared intensity at Γ, by the Born charges of every cell"], "by_wavenumber_per_cm": {"0 to 50": [12.1, 0.333, 39.9, 0.39, 0.3], "50 to 100": [19.7, 0.174, 33.6, 0.39, 1.9], "100 to 150": [16.3, 0.095, 15.0, 0.34, 4.0], "150 to 200": [9.0, 0.044, 3.7, 0.19, 3.0], "200 to 250": [7.2, 0.012, 0.8, 0.1, 7.4], "250 to 300": [11.0, 0.025, 2.4, 0.12, 19.9], "300 to 350": [7.1, 0.025, 1.4, 0.09, 18.2], "350 to 400": [10.1, 0.033, 2.6, 0.09, 26.6], "400 to 450": [5.0, 0.016, 0.6, 0.06, 10.4], "450 to 500": [1.7, 0.004, 0.0, 0.03, 3.5], "500 to 550": [0.4, 0.003, 0.0, 0.03, 1.5], "550 to 600": [0.1, 0.008, 0.0, 0.02, 0.7], "650 to 700": [0.3, 0.006, 0.0, 0.03, 2.0], "700 to 750": [0.1, 0.004, 0.0, 0.03, 0.5]}}, "dielectric_response": {"method": "Perturbation theory in r²SCAN+rVV10 by our DFT code, on one shifted k-point, with the ions' part from the harmonic modes at Γ. One soft mode can dominate that part in a cell, so these are medians over every cell.", "known_error": "These weren't checked against measurements, and defect levels in a quenched cell's gap can inflate them. In 99 chalcogenide cells the electronic constant was a median 6% above that of a method in VASP, and the static one 9%.", "electronic_dielectric_constant": 5.53, "static_dielectric_constant": 7.36, "mean_born_charges_e": {"Ge": 2.42, "P": 1.65, "S": -1.23, "Se": -0.74}}, "run_times": ["r²SCAN+rVV10 relaxation, perturbation theory with a field and Allen–Feldman sums in our DFT code, 6 runs (99 to 101 atoms): 700 to 851 s each on 16 vCPUs (AMD EPYC)."]}